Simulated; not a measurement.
{"formula": "Al5As3S3", "space_group": "Pmm2", "property": "point defect", "of": {"defect": "S on As's site", "site": ["As", "1c", 0.5, 0, 0.2621]}, "method": {"name": "HSE06 supercell at one k-point, with the atoms held where r²SCAN left them after a search in PBEsol, and corrected for its size", "program": "VASP 6.6.1, with our DFT code for the band gap and the permittivities, and pydefect 0.10.1 for the correction"}, "notes": ["Only the nearest neighbours are listed, so longer bonds may be left out.", "The remaining notes are on the crystal's structure and ground state.", "The gap in r²SCAN is typically 20 to 30% too narrow, by our tests."], "caution": "Some of these results are doubtful; see the notes after them.", "structure": {"cell": {"a": 3.878, "b": 11.617, "c": 5.583}, "sites": [["Al", "1a", 0, 0, 0], ["Al", "2g", 0, 0.3462, 0.0311], ["Al", "2h", 0.5, 0.1755, 0.5045], ["As", "1c", 0.5, 0, 0.2621], ["As", "2g", 0, 0.178, 0.7641], ["S", "1b", 0, 0.5, 0.8066], ["S", "2h", 0.5, 0.3367, 0.2687]], "relaxed_in": "r²SCAN", "starting_structure": "a calculated one, made by putting other elements into a structure from the Materials Project or the Crystallography Open Database and relaxing it with the learned potential PET-OMat"}, "values": {"host_band_gap_eV": 2.31, "stable_charges": [1, 0, -1], "transition_levels": [{"charges": "+1/0", "above_valence_band_eV": 2.24, "below_conduction_band_eV": 0.07, "kind": "shallow donor"}, {"charges": "0/-1", "above_valence_band_eV": 2.3, "below_conduction_band_eV": 0.01}]}, "ground_state": {"method": "r²SCAN", "program": "our DFT code", "energy_above_hull_meV_per_atom": 25, "magnetic_order": "none"}, "notes_on_the_results": {"notes": ["Charges from +1 to −1 were calculated, in a supercell of 55 atoms whose images lie 9.6 Å apart. There, at one mean-value k-point, away from Γ, VASP relaxed 13 defect structures with PBEsol, and then, with r²SCAN, the best at each charge that the defect held. A relaxation stops, often at its first step in the second functional, once it is predicted to gain under 4 meV more in the first or 8 meV in the second, and that gain is counted. One that runs out of steps may have up to 50 meV left. The size correction (after Kumagai and Oba) uses a static permittivity of 8.0 to 9.6 by axis. Of two sites it is on the one that is lowest at a charge of +1, by 0.04 eV in PBEsol. Its other charges were started only there, and on another site its levels may differ.", "VASP then ran HSE06 on three of the defect's structures and on the perfect cell, with the atoms held. Those are the states that were stable in r²SCAN or might become so, and the hybrid hasn't tested any other charge. The valence-band top is the perfect cell's highest level, moved by r²SCAN's step from its k-point to the true top, and the gap of 2.3 eV is HSE06's by our DFT code.", "As the Fermi level rises through the gap, the defect's charge goes from +1 to 0, then −1. (+1/0) is shallow: no deeper state of its electron was found, and a hydrogen-like model with a calculated band mass of 0.37 free-electron masses binds it by roughly 0.069 eV. (0/−1) lies 2.30 eV above the valence-band top and 0.01 eV below the conduction-band bottom.", "Counting from the valence-band top, the study from r²SCAN's energies, in the same gap, has (+1/0) shallow, about 0.069 eV from the conduction-band bottom by a hydrogen-like model; (0/−1) at 2.26 eV.", "At a charge of +1, it has 4 Al at 2.42 to 2.45 Å, where As had 4 Al at 2.44 Å. At a charge of −1, it has 3 Al at 2.34 Å, where As had 4 Al at 2.44 Å (of which 1 Al is now 3.74 Å away), and one Al atom has moved 1.2 Å away from the defect's site.", "In HSE06 some of the charge is in a band at a charge of 0, so that state is left out.", "These further numbers aren't settled. A state at a charge of 0 isn't counted, since some of the charge is in a band. If it is counted, then by HSE06's own states, at +1, 0 and −1, the metastable (+1/0) lies 0.00 eV below the conduction-band bottom. The energy of so spread an electron depends on the cell. At its one k-point, the perfect crystal's lowest empty level lies 0.39 eV above the conduction-band bottom, and the electron gains up to 0.10 eV by exchange with itself.", "A shallow level's depth isn't the hybrid's own, since the model takes its mass and permittivity from the study in r²SCAN. The level (0/−1) lies so near the conduction-band bottom that the charge −1 may not be stable."], "on_the_method": {"known_error": "This sort of defect wasn't checked systematically, but donors' levels deeper than 0.1 eV were 0.3 eV from measured ones on average, and anion vacancies' 0.5 eV."}}, "run_times": {"this_property": ["Our DFT code, r²SCAN single point (11 atoms, 32 k-points): 7 s on 4 vCPUs (AMD EPYC).", "Our DFT code, HSE06 single point with band energies (11 atoms, 32 k-points, bands at 4 k-points): 83 s on 16 vCPUs (AMD EPYC).", "Our DFT code, r²SCAN single point with band energies (11 atoms, 72 k-points, bands at 4 k-points): 14 s on 4 vCPUs (AMD EPYC).", "Our DFT code, r²SCAN DFPT Γ-point phonons, permittivity and Born charges with their ground state (11 atoms, 64 k-points, further k-points of its own for the field's response): 47 s on 16 vCPUs (AMD EPYC).", "pydefect, finite-size charge corrections, 14 runs: 2 to 3 s each on 4 vCPUs, summing to 31 s.", "Its runs, timed or not, include those on the perfect crystal, and the semilocal search for the defect's structures."]}}